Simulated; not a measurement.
{"reaction": "IrBr2 → IrBr + Br", "what": "Loss of Br from iridium dibromide as a radical, in the gas", "about": "Each species is calculated as one uncharged molecule in vacuum, in its lowest form found, whatever its form in a real solid, liquid or vapour. Molecules are chosen to fill series, and some have never been made.", "series": ["Loss of Br from MBr2 as a radical, in the gas", "Loss of X from IrX2 as a radical, in the gas", "Loss of Br from IrBrₙ as a radical, in the gas"], "method": {"program": "The DFT code, in Gaussian basis sets, with all electrons and scalar relativity (X2C).", "structures": "Shapes, conformers and spins were searched with the learned potential OrbMol-v2. The lowest few of each spin were then relaxed in PBE0-D3(BJ), which also gave the harmonic vibrations. That used x2c-TZVPPall on C and H, and the energies' basis on other atoms.", "energies": "Single points on those structures, each with a search for lower electronic states, in x2c-TZVPPall (quadruple zeta from K on) with added diffuse functions, and with no counterpoise correction. Open shells are unrestricted, and so is a singlet where that lowers it. Each species has the spin that is lowest in ωB97M-V, which is the main method. ωB97M(2) is a double hybrid. Its second-order term can fail badly for a partly filled d shell, above all in the first row.", "CCSD(T)": "On restricted Hartree–Fock orbitals, in x2c-TZVPPall, plus MP2's change on going to x2c-QZVPPall with added diffuse functions. Hf to Hg instead have cc-pwCVTZ-PP and cc-pwCVQZ-PP, with core potentials. The valence is correlated, with any shells just under it, and the rest is frozen. It isn't extrapolated to a complete basis.", "thermal_terms": "An ideal gas at 1 bar, of rigid rotors with PBE0-D3(BJ)'s unscaled harmonic vibrations. The entropy of modes under about 100 cm⁻¹ is damped by Grimme's formula. Only one conformer counts, so entropies and free energies of floppy molecules are rough. All the methods share these terms, and the spin–orbit shift.", "charges_and_bond_orders": "Intrinsic charges and spin populations come from the DFT code's own form of intrinsic atomic orbitals, and bond orders are Wiberg–Mayer indices in similar orbitals.", "spin_orbit_coupling": "Its shift is that of self-consistent two-component PBE0, in a triple-zeta basis with spin–orbit core potentials on heavy atoms. A light degenerate radical has its first-order lowering instead, and a free F, Cl or Br atom has its hydride's shift plus that lowering (an atom's from the DFT code's built-in PBE atom)."}, "check_against_measurements": "This reaction counts as unchecked, as the check had too few cases like it. On 30 measured transition metals' bond enthalpies (nearly all to F, Cl or methyl, and none of them to Zr or Hf), ωB97M-V is off by a mean of 18 kJ/mol (4.8%), and passes the marks that were set beforehand.", "check_of_the_search": "Of 139 random reactions that were searched again, with 2.5 times the effort and other random starts, 0 of 263 species and 2 of 32 saddles came out over 4 kJ/mol lower. The largest fall in a barrier was 41 kJ/mol (13%). The reaction enthalpies moved by a mean of 0.1 kJ/mol (0.04%). That leaves out 1 whose repeat hadn't ended.", "doubts": ["IrBr has a degenerate ground state, whose spin–orbit lowering (about 64 kJ/mol to first order) is treated only roughly, and may be missed in part or wholly. Every method shares that error.", "Some of these results are doubtful; see the notes after them."], "products_less_reactants": {"enthalpy_at_298_K_kJ_per_mol": {"ωB97M-V": 324.8, "PBE0-D3(BJ)": 345.3, "r²SCAN-D4": 361.0, "ωB97M(2)": 341.2, "CCSD(T)": 336.6}, "agreement": "The 5 values agree on its sign. They span 36 kJ/mol, or 11% of ωB97M-V's.", "its_parts_kJ_per_mol": {"ωB97M-V electronic energy": 348.4, "spin–orbit shift": -22.0, "PBE0-D3(BJ) zero-point energy": -2.3, "heating to 298 K": 0.6}, "PBE0-D3(BJ)_entropy_at_298_K_J_per_mol_K": 132, "ωB97M-V_Gibbs_energy_at_1_bar_kJ_per_mol": {"298 K": 285, "500 K": 257, "700 K": 228}, "D3(BJ)_dispersion's_part_of_PBE0's_value_kJ_per_mol": 4.7}, "the_broken_bond_in_PBE0-D3(BJ)": {"ligand": "Br", "distances_Å": {"Ir–Br": 2.308}, "bond_order": 0.94, "relaxed_force_constant_N_per_m": 266, "ligand's_intrinsic_charge_e": -0.29, "ligand's_Bader_charge_e": -0.3, "electronic_energy_to_part_the_unrelaxed_fragments_kJ_per_mol": 370, "their_relaxation_afterwards_kJ_per_mol": {"the rest": -1, "the ligand": 0}}, "ceilings_on_the_rate": {"method": "A rough ceiling, as no path was searched: the equilibrium constant, times the rate at which the two products would rejoin if every collision of hard spheres 5 Å across did so, and at most kT/h. A barrier to rejoining, a change of spin or the need to line up makes the real rate lower, perhaps by powers of ten. It's the forward rate alone, in the high-pressure limit, so a small molecule at a reactor's pressure can be far slower, and a surface far faster. The rates aren't checked against measurements, and an error of 10 kJ/mol changes one 8-fold at 300 °C. The methods share their entropies, whose error can be tenfold too, and isn't in the spread.", "200 °C": {"log10_of_the_rate_per_s": {"ωB97M-V": -19.1, "PBE0-D3(BJ)": -21.4, "r²SCAN-D4": -23.1, "ωB97M(2)": -20.9, "CCSD(T)": -20.4}, "spread_across_methods_in_powers_of_ten": 4.0, "in_ωB97M-V": {"set_by": "the products' parting", "ΔH_kJ_per_mol": 324, "log10_of_the_prefactor_of_exp(−ΔH/RT)_per_s": 16.7}}, "300 °C": {"log10_of_the_rate_per_s": {"ωB97M-V": -12.8, "PBE0-D3(BJ)": -14.7, "r²SCAN-D4": -16.1, "ωB97M(2)": -14.3, "CCSD(T)": -13.9}, "spread_across_methods_in_powers_of_ten": 3.3, "in_ωB97M-V": {"set_by": "the products' parting", "ΔH_kJ_per_mol": 324, "log10_of_the_prefactor_of_exp(−ΔH/RT)_per_s": 16.7}}, "400 °C": {"log10_of_the_rate_per_s": {"ωB97M-V": -8.4, "PBE0-D3(BJ)": -10.0, "r²SCAN-D4": -11.2, "ωB97M(2)": -9.7, "CCSD(T)": -9.3}, "spread_across_methods_in_powers_of_ten": 2.8, "in_ωB97M-V": {"set_by": "the products' parting", "ΔH_kJ_per_mol": 323, "log10_of_the_prefactor_of_exp(−ΔH/RT)_per_s": 16.7}}}, "species": [{"species": "IrBr2", "name": "iridium dibromide", "formula": "Br2Ir", "spin": "quartet", "⟨S²⟩_in_ωB97M-V": 3.762, "spins_tried": ["doublet", "quartet"], "electronic_energies_of_other_low_spins_over_this_one_kJ_per_mol": {"broken-symmetry doublet (a mixture of spins, with ⟨S²⟩ = 1.59 in ωB97M-V)": {"ωB97M-V": 57.5, "PBE0-D3(BJ)": 51.3, "r²SCAN-D4": 42.1, "ωB97M(2)": 49.9}}, "starts_relaxed": {"by the learned potential": 18, "by DFT, until clearly higher": 6}, "in_PBE0-D3(BJ)": {"bonds_to_the_centre": [{"ligand": "Br", "count": 2, "distances_Å": {"Ir–Br": 2.308}, "bond_order": 0.94, "relaxed_force_constant_N_per_m": 266, "ligand's_intrinsic_charge_e": -0.29}], "angles_degrees": {"Br–Ir–Br": [180]}, "centre's_charge_e": {"intrinsic": 0.59, "Bader": 0.6}, "centre's_intrinsic_spin_population": 2.39, "dipole_moment_D": 0.0, "highest_filled_level_eV": -7.74, "orbital_gap_eV": 3.27, "zero_point_energy_kJ_per_mol": 3.9, "entropy_at_298_K_J_per_mol_K": 311, "strongest_harmonic_infrared_bands_[cm⁻¹,km/mol]": [[308, 61]], "atoms_Å": "Ir 0.000 0.000 0.000; Br -1.168 -1.928 -0.495; Br 1.169 1.928 0.495"}}, {"species": "IrBr", "name": "iridium monobromide", "formula": "BrIr", "spin": "triplet", "⟨S²⟩_in_ωB97M-V": 2.006, "spins_tried": ["singlet", "triplet", "quintet"], "electronic_energies_of_other_low_spins_over_this_one_kJ_per_mol": {"broken-symmetry singlet (a mixture of spins, with ⟨S²⟩ = 1.00 in ωB97M-V)": {"ωB97M-V": 34.6, "PBE0-D3(BJ)": 32.0, "r²SCAN-D4": 35.5, "ωB97M(2)": 32.4}}, "starts_relaxed": {"by the learned potential": 30, "by DFT, until clearly higher": 3}, "in_PBE0-D3(BJ)": {"bonds_to_the_centre": [{"ligand": "Br", "count": 1, "distances_Å": {"Ir–Br": 2.28}, "bond_order": 1.16, "relaxed_force_constant_N_per_m": 257, "ligand's_intrinsic_charge_e": -0.24}], "centre's_charge_e": {"intrinsic": 0.24, "Bader": 0.26}, "centre's_intrinsic_spin_population": 1.89, "dipole_moment_D": 2.64, "highest_filled_level_eV": -6.71, "orbital_gap_eV": 3.23, "zero_point_energy_kJ_per_mol": 1.7, "entropy_at_298_K_J_per_mol_K": 267, "strongest_harmonic_infrared_bands_[cm⁻¹,km/mol]": [[278, 11]], "atoms_Å": "Ir 0.000 0.000 0.000; Br -2.229 0.070 -0.475"}}, {"species": "Br", "name": "bromine atom", "formula": "Br", "smiles": "[Br]", "spin": "doublet", "⟨S²⟩_in_ωB97M-V": 0.752}], "notes_on_the_results": {"doubts": ["IrBr2 has a degenerate ground state, whose spin–orbit lowering (about 44 kJ/mol to first order) is treated only roughly, and may be missed in part or wholly. Every method shares that error."]}, "run_times": ["search over shapes, conformers and spins, with the learned potential OrbMol-v2, 2 runs (2 to 3 atoms): 9 to 14 s each on 4 vCPUs (AMD EPYC, Intel Xeon).", "PBE0-D3(BJ) relaxations and vibrations, in the DFT code, 3 runs (1 to 3 atoms): 7 to 4,024 s each on 4 vCPUs (AMD EPYC, Intel Xeon).", "single points in four functionals, with PBE0's charges and bond orders, in the DFT code, 5 runs (1 to 3 atoms): 12 to 985 s each on 4 vCPUs (AMD EPYC, Intel Xeon).", "PBE0 single points without and with spin–orbit coupling, in the DFT code, 3 runs (2 to 3 atoms): 3 to 115 s each on 4 vCPUs (AMD EPYC).", "CCSD(T) in a triple-zeta basis, and MP2 in a quadruple-zeta one, in the DFT code, 2 runs (2 to 3 atoms): 90 to 191 s each on 8 vCPUs (AMD EPYC).", "CCSD(T) in a triple-zeta basis, and MP2 in a quadruple-zeta one, in the DFT code (1 atoms): 4 s on 4 vCPUs (AMD EPYC).", "PBE0-D3(BJ) single points of the two unrelaxed fragments, in the DFT code (2 atoms): 33 s on 4 vCPUs (AMD EPYC)."]}